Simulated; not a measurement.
{"formula": "AgBr", "space_group": "Fm-3m", "property": "sound speeds, the Debye temperature, and rough estimates of the thermal conductivity", "method": {"name": "Christoffel's equation for sound, starting from the crystal as relaxed in vdW-DF3-opt2", "program": "VASP 6.6.1", "run_in": "vdW-DF3-opt2", "by_quantity": ["Debye temperature, longitudinal speed of sound, transverse speed of sound: vdW-DF3-opt2, from the elastic constants"], "in_general": "The elastic constants, from strained cells in the ground state's own method, give the speeds and the Debye temperature. Cahill's model gives the conductivity of a glass, and Slack's formula a rough one for the crystal, with no scattering calculated and the anharmonicity guessed from Poisson's ratio. In our test on 51 measured crystals, with r²SCAN's elastic constants, Slack's was typically off by a factor of 2.6, either way. The ground state's own program gives the stresses. Our own scripts fit the elastic constants to them, and apply the published formulas."}, "values": {"longitudinal_sound_speed_of_a_polycrystal_in_km/s": 3.06, "shear_sound_speed_of_a_polycrystal_in_km/s": 1.25, "Debye_mean_of_the_sound_speeds_in_km/s": 1.38, "highest_sound_speed_in_any_direction_in_km/s": 3.34, "lowest_sound_speed_in_any_direction_in_km/s": 1.0, "acoustic_impedance_of_a_polycrystal_in_MRayl": 20.2, "Debye_temperature_from_the_elastic_constants_in_K": 143, "least_lattice_thermal_conductivity_at_300_K_by_Cahill's_model_in_W/(m_K)": 0.36, "lattice_thermal_conductivity_at_300_K_by_Slack's_formula_in_W/(m_K)": 0.7}, "structure": {"cell": {"a": 5.743}, "sites": [["Ag", "4a", 0, 0, 0], ["Br", "4b", 0.5, 0.5, 0.5]], "relaxed_in": "vdW-DF3-opt2", "starting_structure": "a measured one from the Crystallography Open Database"}, "notes_on_the_results": {"notes": ["Sound, from the elastic constants by VASP's vdW-DF3-opt2: in a polycrystal 3.06 km/s lengthwise and 1.25 in shear, from a bulk modulus of 47.9 GPa, a shear modulus of 10.3 GPa and a density of 6.59 g/cm³. Its acoustic impedance is 20.2 MRayl.", "The three waves' speeds in km/s are 3.34, 1.00 and 1.00 along a. Over all directions they range from 1.00 to 3.34.", "Debye temperature: 143 K, from a mean speed of 1.38 km/s, which is over the single crystal's directions and weights the slowest waves most.", "Cahill's model gives 0.36 W/(m K) at 300 K for the conductivity that its lattice would have as a glass, which is roughly the least that it could have.", "Slack's formula gives 0.71 W/(m K) at 300 K, for 2 atoms in the primitive cell and a Grüneisen parameter of 2.62, which is only guessed from Poisson's ratio, 0.40. No scattering of phonons was calculated."]}, "run_times": {"this_calculation": ["The learned potential PET-OMat, finite-difference Hessian to precondition DFT's relaxation, 2 runs (2 atoms): 1 s each on 4 vCPUs (AMD EPYC).", "VASP, vdW-DF3-opt2 relaxation in a fixed cell for the elastic constants, 2 runs (2 atoms, 10×10×10 k-mesh, 1 step): 33 to 36 s each on 16 vCPUs (AMD EPYC).", "Together these used 19 vCPU-minutes."]}}